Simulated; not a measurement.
{"formula": "BaO", "space_group": "P6_3/mmc", "property": "pair of antisites", "of": {"defect": "Ba and O on each other's sites", "charge": 0}, "method": {"name": "r²SCAN supercell, relaxed in a fixed cell", "program": "dft", "known_error": "It wasn't checked against measurement; in our tests larger cells changed it by up to 0.52 eV, and may change it by more where the two atoms aren't neighbours or leave their sites."}, "notes": ["DFT relaxed at least one pair, and any others may have been relaxed only by a learned potential (PET-OMat).", "Only the neutral defect was calculated, though in a crystal with a gap a charged one may cost less.", "The remaining notes are on the crystal's structure and ground state.", "A real form can lie above another if it is made at high pressure or temperature. DFT can also misrank two forms, as r²SCAN puts rutile above anatase, and hcp Co above bcc.", "The gap in r²SCAN is typically 20 to 30% too narrow, by our tests."], "values": {"energy_to_exchange_two_nearby_atoms_eV": null}, "structure": {"cell": {"a": 3.787, "c": 6.616}, "sites": [["Ba", "2c", "1/3", "2/3", 0.25], ["O", "2a", 0, 0, 0]], "relaxed_in": "r²SCAN", "starting_structure": "a calculated one from the Materials Project"}, "ground_state": {"method": "r²SCAN", "program": "dft", "energy_above_hull_meV_per_atom": 15, "magnetic_order": "none"}, "notes_on_the_results": {"notes": ["Its energy isn't settled. No pair that was calculated stays exchanged: on relaxing, an atom goes back to its own site, or to another site of its element, or a like atom takes the site that it left.", "The remaining notes are on the crystal's structure and ground state.", "The crystal lies 15 meV per atom above another structure of this formula, a measured one (COD 9008599) in space group Fm-3m."]}, "run_times": {"this_property": ["The learned potential PET-OMat, relaxations of a supercell with an antisite pair, 2 runs (72 atoms, 1 defect position): 35 s to 1.9 min each on 16 vCPUs (AMD EPYC).", "r²SCAN relaxation in a fixed cell, 2 runs (72 atoms, 2×2×2 k-mesh): 1.8 min (18 steps) and 2.5 min (23 steps) on 16 vCPUs (AMD EPYC).", "r²SCAN single point, 4 runs (72 atoms, 2×2×2 k-mesh, spin-polarised): 40 to 59 s each on 16 vCPUs (AMD EPYC), summing to 3.2 min.", "r²SCAN single point, 2 runs (4 atoms): 5 s (144 k-points) and 6 s (324 k-points) on 4 vCPUs (AMD EPYC).", "Together these used 2.7 vCPU-hours.", "Its runs, timed or not, include those on the perfect crystal."]}}